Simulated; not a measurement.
{"formula": "Ho2Ti2O7", "space_group": "Fd-3m", "property": "infrared spectrum", "method": {"name": "r²SCAN, from the harmonic vibrations at Γ and the Born charges", "program": "our DFT code", "known_error": "In our tests of r²SCAN on 200 measured infrared and Raman lines of 41 crystals, half of the frequencies were within 1.6% and nine in ten within 7%, soft ones worst, but no intensity was compared with a measurement; none of those tests used our PAW files with 4f in the core."}, "notes": ["By symmetry, the optical modes are A1g + Eg + 4T2g, seen in Raman spectra alone; 7T1u, seen in infrared spectra alone; and 3A2u + 3Eu + 2T1g + 4T2u, seen in neither.", "Only a few kinds of bond are examined in naming a mode's motion, so it may also stretch others.", "The lines are at their harmonic, transverse frequencies. Stability away from Γ wasn't calculated. Intensities are areas, averaged over directions and for a mole of the formula as it's written. A relative one has the largest as 100, and is null where symmetry forbids the line. Only the main shares of the kinetic energy are given.", "The remaining notes are on the crystal's structure and ground state.", "A real form can lie above another if it is made at high pressure or temperature. DFT can also misrank two forms, as r²SCAN puts rutile above anatase, and hcp Co above bcc.", "Ho is calculated as trivalent, with its 4f electrons held in the core, so their moment and levels are left out. Its PAW file is pslibrary's, regenerated with an added f projector that was set by agreement with VASP.", "The gap in r²SCAN is usually too narrow, but the 4f levels that are left out, above all Pr's and Tb's, can really lie inside a wide gap, and make the real one narrower still."], "caution": "Some of these results are doubtful; see the notes after them.", "structure": {"origin_choice": 2, "cell": {"a": 10.054}, "sites": [["Ho", "16c", 0, 0, 0], ["Ti", "16d", 0.5, 0.5, 0.5], ["O", "8a", 0.125, 0.125, 0.125], ["O", "48f", 0.4192, 0.125, 0.125]], "relaxed_in": "r²SCAN", "starting_structure": "a calculated one from the Materials Project"}, "values": {"infrared_active_lines": 7, "strongest_line_cm-1": 369, "its_intensity_km_per_mol": 4905, "total_intensity_km_per_mol": 18870, "highest_polar_longitudinal_frequency_cm-1": 728, "lines": [{"frequency_cm-1": 18, "symmetry": "T2u", "relative_intensity": null, "raman_active": false, "kinetic_energy": "Ho 90%"}, {"frequency_cm-1": 58, "symmetry": "T2u", "relative_intensity": null, "raman_active": false, "kinetic_energy": "Ti 90%"}, {"frequency_cm-1": 61, "symmetry": "T1u", "relative_intensity": 66, "raman_active": false, "kinetic_energy": "Ti 84%, Ho 16%"}, {"frequency_cm-1": 66, "symmetry": "Eu", "relative_intensity": null, "raman_active": false, "kinetic_energy": "Ho 96%"}, {"frequency_cm-1": 98, "symmetry": "T1u", "relative_intensity": 93, "raman_active": false, "kinetic_energy": "Ho 69%, O 31%"}, {"frequency_cm-1": 163, "symmetry": "T1u", "relative_intensity": 91, "raman_active": false, "kinetic_energy": "O 60%, Ho 35%"}, {"frequency_cm-1": 179, "symmetry": "Eu", "relative_intensity": null, "raman_active": false, "kinetic_energy": "O 78%, Ti 22%"}, {"frequency_cm-1": 235, "symmetry": "T1u", "relative_intensity": 23, "raman_active": false, "kinetic_energy": "O 88%"}, {"frequency_cm-1": 243, "symmetry": "A2u", "relative_intensity": null, "raman_active": false, "kinetic_energy": "Ho 82%, O 15%"}, {"frequency_cm-1": 267, "symmetry": "T1g", "relative_intensity": null, "raman_active": false, "kinetic_energy": "O 100%"}, {"frequency_cm-1": 299, "symmetry": "T2u", "relative_intensity": null, "raman_active": false, "kinetic_energy": "O 100%"}, {"frequency_cm-1": 312, "symmetry": "T2g", "relative_intensity": null, "raman_active": true, "kinetic_energy": "O 100%"}, {"frequency_cm-1": 332, "symmetry": "Eg", "relative_intensity": null, "raman_active": true, "kinetic_energy": "O 100%"}, {"frequency_cm-1": 365, "symmetry": "A2u", "relative_intensity": null, "raman_active": false, "kinetic_energy": "O 60%, Ti 23%, Ho 17%"}, {"frequency_cm-1": 369, "symmetry": "T1u", "relative_intensity": 100, "raman_active": false, "kinetic_energy": "Ti 64%, O 34%", "motion": "stretches Ti–O"}, {"frequency_cm-1": 413, "symmetry": "A2u", "relative_intensity": null, "raman_active": false, "kinetic_energy": "Ti 75%, O 24%"}, {"frequency_cm-1": 439, "symmetry": "T1u", "relative_intensity": 4, "raman_active": false, "kinetic_energy": "O 93%"}, {"frequency_cm-1": 454, "symmetry": "T2g", "relative_intensity": null, "raman_active": true, "kinetic_energy": "O 100%"}, {"frequency_cm-1": 481, "symmetry": "Eu", "relative_intensity": null, "raman_active": false, "kinetic_energy": "Ti 76%, O 20%", "motion": "stretches Ti–O"}, {"frequency_cm-1": 512, "symmetry": "A1g", "relative_intensity": null, "raman_active": true, "kinetic_energy": "O 100%"}, {"frequency_cm-1": 544, "symmetry": "T1u", "relative_intensity": 7, "raman_active": false, "kinetic_energy": "O 72%, Ti 26%", "motion": "stretches Ti–O"}, {"frequency_cm-1": 554, "symmetry": "T1g", "relative_intensity": null, "raman_active": false, "kinetic_energy": "O 100%", "motion": "stretches Ti–O"}, {"frequency_cm-1": 586, "symmetry": "T2g", "relative_intensity": null, "raman_active": true, "kinetic_energy": "O 100%"}, {"frequency_cm-1": 593, "symmetry": "T2u", "relative_intensity": null, "raman_active": false, "kinetic_energy": "O 100%", "motion": "stretches Ti–O"}, {"frequency_cm-1": 792, "symmetry": "T2g", "relative_intensity": null, "raman_active": true, "kinetic_energy": "O 100%", "motion": "stretches Ti–O"}]}, "ground_state": {"method": "r²SCAN", "program": "our DFT code", "energy_above_hull_meV_per_atom": 14, "magnetic_order_without_4f_moments": "none"}, "notes_on_the_results": {"notes": ["The second strongest line, at 98 cm⁻¹, is 93% as strong as the strongest, so a small error could make them change places.", "The Born charges, as means over directions and each element's atoms, are 3.96 for Ho, 6.48 for Ti and −2.98 for O. A line's dipole needn't follow from the mean Born charges, since their principal values run from −4.79 to −1.86 for O. A flat surface's strongest phonon polariton, at which the permittivity is −1, lies at 679 cm⁻¹.", "The lowest vibration at Γ, at 18 cm⁻¹, is too near zero to tell whether the crystal would distort.", "The remaining notes are on the crystal's structure and ground state.", "The crystal lies 14 meV per atom above another structure of this formula, one from the Materials Project in space group P2_1."]}, "run_times": {"this_property": ["Our DFT code, r²SCAN DFPT Γ-point phonons, permittivity and Born charges with their ground state (22 atoms, 4×4×4 k-mesh, 6×6×6 k-mesh for the field's response in a reduced basis): 6.7 min on 16 vCPUs (AMD EPYC)."]}}